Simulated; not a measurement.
{"formula": "Y12Cu5In", "space_group": "Immm", "property": "electric field gradients and quadrupole couplings", "method": {"name": "r²SCAN", "program": "dft", "known_error": "In our tests on 74 crystals, 83 quadrupole couplings of various elements lay typically 10% from the measured ones, and within 25% four times in five, though small ones can be far off."}, "notes": ["The gradients are for atoms at rest. Vzz is the tensor's principal value of largest size. A coupling is the size of eQVzz/h, for the isotope's tabulated quadrupole moment Q (Stone, IAEA, INDC(NDS)-0833, 2021). A site's number counts its element's sites in the structure's order.", "Spin–orbit coupling is left out, which can move the gradients at and beside In. In our tests it moved some heavy elements' by next to nothing, and Bi's in Bi₂Se₃ by over half."], "caution": "Some of these results are doubtful; see the notes after them.", "structure": {"cell": {"a": 9.519, "b": 9.749, "c": 10.082}, "sites": [["Y", "8l", 0, 0.1917, 0.2235], ["Y", "8m", 0.3024, 0, 0.3225], ["Y", "8n", 0.2859, 0.1806, 0], ["Cu", "2a", 0, 0, 0], ["Cu", "4g", 0, 0.3623, 0], ["Cu", "4j", 0.5, 0, 0.1212], ["In", "2c", 0.5, 0.5, 0]], "relaxed_in": "r²SCAN", "starting_structure": "a calculated one from the Alexandria database"}, "values": {"sites": {"Y1": {"Vzz_1e21_V_per_m2": 4.52, "asymmetry": 0.94}, "Y2": {"Vzz_1e21_V_per_m2": -0.72, "asymmetry": 0.81}, "Y3": {"Vzz_1e21_V_per_m2": -6.42, "asymmetry": 0.17}, "Cu1": {"Vzz_1e21_V_per_m2": -3.24, "asymmetry": 0.56, "Vzz_axis": "along a", "isotope": "63Cu", "quadrupole_coupling_size_MHz": 17.3, "highest_NQR_line_MHz": 9.07}, "Cu2": {"Vzz_1e21_V_per_m2": 6.03, "asymmetry": 0.64, "Vzz_axis": "along c", "isotope": "63Cu", "quadrupole_coupling_size_MHz": 32.1, "highest_NQR_line_MHz": 17.1}, "Cu3": {"Vzz_1e21_V_per_m2": -5.85, "asymmetry": 0.45, "Vzz_axis": "along b", "isotope": "63Cu", "quadrupole_coupling_size_MHz": 31.1, "highest_NQR_line_MHz": 16.1}, "In": {"Vzz_1e21_V_per_m2": 4.04, "asymmetry": 0.78, "isotope": "115In", "quadrupole_coupling_size_MHz": 75.4, "highest_NQR_line_MHz": 11.9}}}, "ground_state": {"method": "r²SCAN", "program": "dft", "energy_above_hull_meV_per_atom": 10, "magnetic_order": "none"}, "notes_on_the_results": {"notes": ["By Löwdin's projections, Cu1's d orbitals hold 9.70 electrons, and dxy + dx²−y² − (dxz + dyz)/2 − dz² is −0.01, with z along the axis of Vzz; Cu2's d orbitals hold 9.66 electrons, and dxy + dx²−y² − (dxz + dyz)/2 − dz² is +0.02, with z along the axis of Vzz; Cu3's d orbitals hold 9.68 electrons, and dxy + dx²−y² − (dxz + dyz)/2 − dz² is −0.02, with z along the axis of Vzz. These counts move charge from anions to cations, so they compare only between sites with like neighbours, and to about 0.03 electron. A positive imbalance makes Vzz more positive, but uneven p orbitals, which aren't counted, often outweigh it.", "At Y1, Y2, Y3 and In, a coarser mesh of k-points may change the gradient by up to a quarter, or by 0.04 × 10²¹ V/m² where it is small.", "Where the asymmetry is near 1, Vzz's sign and axis say little."]}, "run_times": {"this_property": ["r²SCAN single point with electric field gradients, 2 runs (18 atoms): 22 s (192 k-points) and 36 s (500 k-points) on 16 vCPUs (AMD EPYC).", "r²SCAN single point (18 atoms, 192 k-points): 28 s on 16 vCPUs (AMD EPYC).", "Together these used 23 vCPU-minutes."]}}